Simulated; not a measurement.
{"formula": "Fr2AgAmCl6", "space_group": "Fm-3m", "property": "electric field gradients and quadrupole couplings", "method": {"name": "r²SCAN+rVV10", "program": "dft", "known_error": "In our tests on 74 crystals, none a known magnet or with a U, 83 quadrupole couplings lay typically 10% from the measured ones, but small ones can be far off, and in four salts with nearly degenerate d orbitals Fe's Mössbauer splittings were mostly 1.6 to 3 times too large."}, "notes": ["The gradients are for atoms at rest. Vzz is the tensor's principal value of largest size. A coupling is the size of eQVzz/h, for the isotope's tabulated quadrupole moment Q (Stone, IAEA, INDC(NDS)-0833, 2021).", "Spin–orbit coupling is left out, which can move the gradients at and beside Am. In our tests it moved some heavy elements' by next to nothing, and Bi's in Bi₂Se₃ by over half.", "We haven't compared a gradient at Fr with measurement, so the known error doesn't cover it.", "The remaining notes are on the crystal's structure and ground state.", "Nearly all the compounds of Am and Fr from which the hull is built are copies of like elements' compounds, so a missing competing phase is likelier than usual.", "A partly filled 5f shell has several states in r²SCAN, and a calculation can end in one that is up to 0.1 eV per atom above the lowest, with another gap and another ranking of the magnetic orders. In our tests against measurement, r²SCAN bound trivalent americium too weakly, by about 0.8 eV for each Am atom, and tetravalent by 0.4. So it can make americium divalent where it really isn't.", "The ground state's moments on americium are the spins alone, without the orbital moments that spin–orbit coupling brings. In trivalent americium, the usual kind, the orbital moment cancels the spin, so americium may really have no moment.", "r²SCAN puts the filled 5f levels of americium too high and the empty ones too low, so the real gap may be much wider than r²SCAN's, as it was by 1.5 to 2 eV in our tests of three dioxides.", "r²SCAN+rVV10 can choose the wrong magnetic order, or give one to a crystal that really has none."], "caution": "The crystal's structure or ground state is in some doubt; see the notes after the results.", "structure": {"cell": {"a": 10.781}, "sites": [["Fr", "8c", 0.25, 0.25, 0.25], ["Ag", "4a", 0, 0, 0], ["Am", "4b", 0.5, 0.5, 0.5], ["Cl", "24e", 0.2501, 0, 0]], "relaxed_in": "r²SCAN+rVV10", "starting_structure": "a guess, made by putting other elements into another crystal's structure, with its cell estimated from like compounds, by learned potentials and a fit to DFT's volumes"}, "values": {"sites": {"Fr": {"Vzz_1e21_V_per_m2": -0.45, "asymmetry": 0.06}, "Ag": {"Vzz_1e21_V_per_m2": -0.41, "asymmetry": 0.16}, "Am": {"Vzz_1e21_V_per_m2": null}, "Cl": {"Vzz_1e21_V_per_m2": 5.78, "asymmetry": 0.09, "Vzz_axis": "along its bonds to Ag and Am", "isotope": "35Cl", "quadrupole_coupling_size_MHz": 11.4, "highest_NQR_line_MHz": 5.72}}}, "ground_state": {"method": "r²SCAN+rVV10", "program": "dft", "energy_above_hull_meV_per_atom": 0, "magnetic_order": "antiferromagnetic", "kind_of_order_is_decided_in_this_method": false}, "notes_on_the_results": {"notes": ["In 10²¹ V/m², Vzz comes out as +4.0 (asymmetry 0.05) at Am. That isn't given as a value, since the f shell may be partly filled, and this calculation can't be relied on for which of its orbitals are filled.", "Among the atoms of Cl, Vzz lies along 3 different directions.", "By Löwdin's projections, Cl's p orbital along the axis of Vzz holds 1.78 electrons, and the two across it 1.88 each on average. These counts move charge from anions to cations, so they compare only between sites with like neighbours, and to about 0.03 electron. In our tests an imbalance of under 0.2 electron followed the gradient poorly.", "The gradients are those of the magnetic state, whose order, uneven filling of the orbitals or slight distortion can give a site a gradient or an asymmetry that the structure's symmetry forbids. Where it makes a site's atoms differ, the largest is given. Vzz runs from −0.41 to −0.39 at Ag. An NQR line leaves out the hyperfine field of that order, which would split it.", "The remaining notes are on the crystal's structure and ground state.", "The magnetic order is undecided, since the lowest states are too close to rank with confidence.", "In its magnetic order, a distortion strains the crystal by up to 0.7% and shifts atoms by up to 0.03 Å, which is averaged out in the structure that is given.", "The ground state's band edges weren't searched for again with spin–orbit coupling, so its gap with that may be too wide."]}, "run_times": {"this_property": ["r²SCAN+rVV10 single point with electric field gradients (40 atoms, 36 k-points, spin-polarised): 4.1 min on 16 vCPUs (Intel Xeon).", "r²SCAN+rVV10 single point (40 atoms, 36 k-points, spin-polarised): 4.1 min on 16 vCPUs (Intel Xeon).", "Together these used 2.2 vCPU-hours."]}}